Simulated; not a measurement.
{"formula": "LiTlPuCl6", "space_group": "P-31c", "property": "electric field gradients and quadrupole couplings", "method": {"name": "r²SCAN+U (U = 1 eV on Pu)", "program": "dft", "known_error": "In our tests on 74 crystals, none a known magnet or with a U, 83 quadrupole couplings lay typically 10% from the measured ones, but small ones can be far off, and in four salts with nearly degenerate d orbitals Fe's Mössbauer splittings were mostly 1.6 to 3 times too large."}, "notes": ["The gradients are for atoms at rest. Vzz is the tensor's principal value of largest size. A coupling is the size of eQVzz/h, for the isotope's tabulated quadrupole moment Q (Stone, IAEA, INDC(NDS)-0833, 2021).", "Spin–orbit coupling is left out, which can move the gradients at and beside Tl and Pu. In our tests it moved some heavy elements' by next to nothing, and Bi's in Bi₂Se₃ by over half.", "We haven't compared a gradient at Tl with measurement, so the known error doesn't cover it.", "The remaining notes are on the crystal's structure and ground state.", "r²SCAN+U can choose the wrong magnetic order, or give one to a crystal that really has none."], "caution": "Some of these results are doubtful; see the notes after them.", "structure": {"cell": {"a": 6.753, "c": 13.933}, "sites": [["Li", "2c", "1/3", "2/3", 0.25], ["Tl", "2b", 0, 0, 0], ["Pu", "2d", "2/3", "1/3", 0.25], ["Cl", "12i", -0.0027, 0.3655, 0.6447]], "relaxed_in": "r²SCAN+U (U = 1 eV on Pu)", "starting_structure": "a calculated one from the Alexandria database"}, "values": {"sites": {"Li": {"Vzz_1e21_V_per_m2": 0.008, "asymmetry": 0.89, "isotope": "7Li", "quadrupole_coupling_size_MHz": 0.0074, "highest_NQR_line_MHz": 0.0042}, "Tl": {"Vzz_1e21_V_per_m2": -3.78, "asymmetry": 0.24}, "Pu": {"Vzz_1e21_V_per_m2": null}, "Cl": {"Vzz_1e21_V_per_m2": 5.84, "asymmetry": 0.62, "isotope": "35Cl", "quadrupole_coupling_size_MHz": 11.5, "highest_NQR_line_MHz": 6.12}}}, "ground_state": {"method": "r²SCAN+U", "program": "dft", "energy_above_hull_meV_per_atom": 12, "magnetic_order": "ferromagnetic", "kind_of_order_is_decided_in_this_method": false}, "notes_on_the_results": {"notes": ["In 10²¹ V/m², Vzz comes out as −23.7 (asymmetry 0.12) at Pu. That isn't given as a value, since the f shell may be partly filled, and this calculation can't be relied on for which of its orbitals are filled.", "By Löwdin's projections, Cl's p orbital along the axis of Vzz holds 1.72 electrons, and the two across it 1.85 each on average. These counts move charge from anions to cations, so they compare only between sites with like neighbours, and to about 0.03 electron. In our tests an imbalance of under 0.2 electron followed the gradient poorly.", "The gradients are those of the magnetic state, whose order, uneven filling of the orbitals or slight distortion can give a site a gradient or an asymmetry that the structure's symmetry forbids. Where it makes a site's atoms differ, the largest is given. Vzz runs from +4.53 to +5.84 at Cl. An NQR line leaves out the hyperfine field of that order, which would split it.", "Where the asymmetry is near 1, Vzz's sign and axis say little.", "The remaining notes are on the crystal's structure and ground state.", "The ground state's moments on plutonium are the spins alone, without the orbital moments that spin–orbit coupling brings. The real moments on plutonium, and their order, may be quite different, or they may vanish.", "The magnetic order is undecided, since the lowest states are too close to rank with confidence.", "An order of the f orbitals strains the crystal by up to 1.2% and shifts atoms by up to 0.05 Å, which is averaged out in the structure that is given.", "The electrons with a U may settle in several states, and this is the lowest that a search found in this cell. An order of f orbitals can distort a crystal far more here than it really does."]}, "run_times": {"this_property": ["r²SCAN+U single point with electric field gradients (18 atoms, 75 k-points, spin-polarised): 69 s on 16 vCPUs (Intel Xeon).", "r²SCAN+U single point (18 atoms, 75 k-points, spin-polarised): 68 s on 16 vCPUs (Intel Xeon).", "Together these used 37 vCPU-minutes."]}}